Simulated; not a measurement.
{"formula": "Zr2TaAg", "space_group": "Pmmm", "property": "Bader charges", "method": {"name": "r²SCAN, with Bader's analysis of the density", "program": "our DFT code", "known_error": "In our tests on over 100 crystals, our DFT code's and VASP's mean charges of an element differed by 0.01 e in the median, and by about 0.3 e at most, in perchlorates, where our DFT code's match a calculation with all the electrons."}, "notes": ["A Bader charge is not an oxidation state: in a salt it's usually smaller, and in an alloy it also counts how the atoms share the space.", "Our own script averages the atoms' charges, and gives any maximum of the density on a bond between two like atoms of a non-metal or metalloid to those atoms.", "Electrons between the atoms, as in an electride, count as an atom's unless the density has a maximum there.", "The values leave out spin–orbit coupling."], "values": {"mean_charges_e": {"Zr": 1.0, "Ta": -0.91, "Ag": -1.1}, "mean_basin_volumes_Å3": {"Zr": 16.8, "Ta": 24.1, "Ag": 24.0}}, "structure": {"cell": {"a": 3.172, "b": 3.51, "c": 7.325}, "sites": [["Zr", "2q", 0, 0, 0.2408], ["Ta", "1f", 0.5, 0.5, 0], ["Ag", "1h", 0.5, 0.5, 0.5]], "relaxed_in": "r²SCAN", "starting_structure": "a calculated one from the Alexandria database"}, "ground_state": {"method": "r²SCAN", "program": "our DFT code", "energy_above_hull_meV_per_atom": 94, "magnetic_order": "none"}, "run_times": {"this_property": ["Our DFT code, r²SCAN single point with Bader charges (4 atoms, 2,688 k-points): 33 s on 4 vCPUs (Intel Xeon)."]}}